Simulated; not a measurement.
{"formula": "NaLiY2Te4", "space_group": "P2/m", "property": "relaxed structure and formation energy", "method": {"name": "r²SCAN+rVV10", "program": "dft"}, "notes": ["A learned potential took the relaxation's first steps, and DFT finished it. No distortion of lower symmetry was looked for, except any that an order of spins or orbitals brings, so the crystal may be unstable against one.", "The values with spin–orbit coupling rest on a further run, with no atom moved. All the others leave it out.", "The hull is built from a list of measured and predicted phases of these elements, in the same method. Most of those were relaxed by a learned potential and then loosely by DFT, which in a few left the potential's cell as it was.", "In our tests the cohesive energies of 22 transition metals missed by 0.4 eV per atom on average, and a compound carries its elements' errors in proportion.", "A label such as Y1 counts that element's sites, in the structure's order.", "Our list of phases has no other structure of this formula, so none was compared.", "The gap in r²SCAN+rVV10 is typically 20 to 30% too narrow, by our tests.", "With spin–orbit coupling a gap in r²SCAN+rVV10 is usually too narrow, so it needn't be nearer the real one than the gap without."], "structure": {"cell": {"a": 7.563, "b": 4.369, "c": 7.652, "beta": 109.25}, "sites": [["Na", "1a", 0, 0, 0], ["Li", "1e", 0.5, 0.5, 0], ["Y", "1f", 0, 0.5, 0.5], ["Y", "1g", 0.5, 0, 0.5], ["Te", "2m", 0.2522, 0, 0.7463], ["Te", "2n", 0.2556, 0.5, 0.2566]], "relaxed_in": "r²SCAN+rVV10", "before_relaxation": {"source": "a calculated one from the Alexandria database", "space_group": "P2/m", "cell": {"a": 7.609, "b": 4.395, "c": 7.748, "beta": 109.15}, "sites": [["Na", "1a", 0, 0, 0], ["Li", "1e", 0.5, 0.5, 0], ["Y", "1f", 0, 0.5, 0.5], ["Y", "1g", 0.5, 0, 0.5], ["Te", "2m", 0.2524, 0, 0.7449], ["Te", "2n", 0.2566, 0.5, 0.2586]]}}, "values": {"formation_energy_eV_per_atom": -1.548, "energy_above_hull_meV_per_atom": 7, "cohesive_energy_eV_per_atom": 4.23, "band_gap_eV": 1.39, "gap_is_direct": true, "least_direct_gap_eV": 1.39, "density_g_per_cm3": 5.0, "volume_Å3_per_atom": 29.84, "magnetic_order": "none", "formation_energy_with_spin_orbit_eV_per_atom": -1.539, "band_gap_with_spin_orbit_eV": 1.11, "least_direct_gap_with_spin_orbit_eV": 1.11, "dimensions_of_bonding": 3, "is_polar": false, "nearest_neighbours_Å": {"Y–Te": 3.06, "Li–Te": 3.11, "Na–Te": 3.14}, "neighbours": {"Na": "6 Te at 3.14 Å [NaTe₆ octahedron]", "Li": "6 Te at 3.11 Å [LiTe₆ octahedron]", "Y1": "6 Te (2 at 3.09 and 4 at 3.10 Å) [YTe₆ octahedron]", "Y2": "6 Te at 3.06 Å [YTe₆ octahedron]", "Te1": "3 Y (1 at 3.06 and 2 at 3.10 Å), 2 Li at 3.11 Å and 1 Na at 3.14 Å", "Te2": "3 Y (2 at 3.06 and 1 at 3.09 Å), 1 Li at 3.11 Å and 2 Na at 3.14 Å"}, "lowest_mixture_of_other_formulas": [{"formula": "LiYTe2", "space_group": "R-3m", "share_of_atoms": 0.5, "formation_energy_eV_per_atom": -1.532, "structure_is_by_analogy": true}, {"formula": "NaYTe2", "space_group": "R-3m", "share_of_atoms": 0.5, "formation_energy_eV_per_atom": -1.577, "structure_is_by_analogy": true}], "energy_above_that_mixture_meV_per_atom": 7}, "notes_on_the_results": {"notes": ["Through its 6 Te, Na shares edges with 2 Na, 4 Li and 6 Y, and corners with 6 Y. Through its 6 Te, Li shares edges with 4 Na, 2 Li and 6 Y, and corners with 6 Y. Through its 6 Te, Y1 shares edges with 4 Na, 2 Li and 6 Y, and corners with 6 Li. Through its 6 Te, Y2 shares edges with 2 Na, 4 Li and 6 Y, and corners with 6 Na.", "The formation energy is relative to bcc Na, bcc Li, hcp Y (ferromagnetic in r²SCAN+rVV10, unlike the real metal; the moments lower that metal by about 40 meV per Y atom) and trigonal Te.", "No moments survive from a start with parallel spins.", "The band gap is direct, at Γ. The conduction bands are as low at the zone-boundary point k = (0.5, 0.5, −0.5), to within 0.01 eV. Here k is in the reciprocal axes of the conventional cell."], "on_the_method": {"known_error": "On compounds with a large volume per atom in our tests, it missed measured formation enthalpies by 0.06 eV per atom and volumes by 1.7% on average. Its competing phases and elements may have used any of our builds. Put on one zero, their energies agreed within 0.13 meV per atom in nine of ten, but about one magnetic run in fifty ended in another state."}}, "run_times": {"relaxation_and_ground_state": ["The learned potential PET-MAD, first guess at the structure, which DFT may not use (8 atoms): 11 s on 4 vCPUs (AMD EPYC).", "r²SCAN+rVV10 single point, 3 runs (8 atoms): from 4 s (32 k-points) to 23 s (36 k-points, spin-polarised) on 4 vCPUs, summing to 34 s.", "r²SCAN+rVV10 relaxation (8 atoms, 36 k-points, 6 steps): 10 s on 4 vCPUs (AMD EPYC).", "r²SCAN+rVV10 single point with band energies (8 atoms, 48 k-points, bands at 108 k-points): 15 s on 16 vCPUs (Intel Xeon).", "r²SCAN+rVV10 single point with band energies (8 atoms, 48 k-points, bands at 20 k-points): 16 s on 4 vCPUs (Intel Xeon).", "r²SCAN+rVV10+SOC single point with band energies, 2 runs (8 atoms, 32 k-points): 11 s (with a search for the band edges over many further k-points) and 20 s (bands at 13 k-points) on 16 vCPUs.", "Together these used 17 vCPU-minutes."]}}